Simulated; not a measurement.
{"formula": "AgRh(PO4)2", "space_group": "P-1", "property": "electronic permittivity and Born charges", "method": {"name": "HSE06 perturbation theory, with the ions held, on the structure from r²SCAN, in its magnetic order", "program": "dft", "known_error": "In our tests of HSE06 on 15 magnetic insulators, beside four in which it gave no value or didn't finish, the electronic permittivity was typically 6% from the measured one, and no crystal's mean error was much over 10%, except in two compounds of Eu, whose values were 20 and 51% too high, but no tested crystal had a moment on a 4d or 5d metal."}, "notes": ["HSE06, or a U, can also open a gap in a crystal that is really a metal, and an insulator's response then doesn't apply to it.", "The indices and the reflectance, at normal incidence, hold well below the gap and above the vibrations, and the polarisability is by Clausius and Mossotti's relation. A single permittivity is a mean over directions, and the single index and the reflectance follow from the mean electronic permittivity. The principal indices are listed lowest first, and the birefringence is their spread.", "Tensors have x along a and y in the plane of a and b, and a Born tensor is that of the atom at its site's listed position, with a row for each direction of the field. An element's sites are numbered in the structure's order.", "The structure's stability wasn't tested in HSE06.", "The remaining notes are on the crystal's structure and ground state.", "Without a U, r²SCAN can turn an insulating oxide or halide with moments into a metal.", "r²SCAN can give a metal moments that are too large, or that the real one lacks, and can choose the wrong order."], "caution": "Some of these results are doubtful; see the notes after them.", "values": {"electronic_permittivity": 5.21, "refractive_index": 2.28, "principal_refractive_indices": [2.05, 2.269, 2.506], "birefringence": 0.456, "reflectance_below_the_gap": 0.153, "electronic_polarisability_Å3_per_formula_unit": 20.2, "electronic_permittivity_tensor": [[5.44, 0.89, 0.02], [0.89, 5.15, -0.49], [0.02, -0.49, 5.04]], "born_charges_e": [{"site": "Ag", "mean": 2.5, "tensor": [[2.38, 0.45, 0.13], [0.56, 1.6, -0.33], [-0.43, -0.72, 3.54]]}, {"site": "Rh", "mean": 4.51, "tensor": [[4.9, 1.47, -0.75], [0.57, 5.33, -0.88], [0.76, 0.66, 3.28]]}, {"site": "P", "mean": 5.18, "tensor": [[5.57, 0, 0.89], [0.59, 5.76, 0.52], [-0.25, -0.56, 4.2]]}, {"site": "O1", "mean": -2.28, "tensor": [[-2.91, -1.58, -1.63], [-1.45, -2.19, -1.11], [-0.92, -0.59, -1.72]]}, {"site": "O2", "mean": -1.98, "tensor": [[-2.02, -0.34, 0.91], [-0.63, -1.38, 0.58], [1.11, 0.5, -2.54]]}, {"site": "O3", "mean": -2.28, "tensor": [[-1.11, -0.28, -0.11], [0.08, -4.18, 0.96], [-0.26, 1.06, -1.54]]}, {"site": "O4", "mean": -2.14, "tensor": [[-3.17, 1.23, 0.24], [0.85, -1.47, -0.34], [0.15, -0.38, -1.8]]}]}, "structure": {"cell": {"a": 4.702, "b": 4.836, "c": 6.983, "alpha": 85.86, "beta": 88.98, "gamma": 66.1}, "sites": [["Ag", "1a", 0, 0, 0], ["Rh", "1b", 0, 0, 0.5], ["P", "2i", 0.3541, 0.3359, 0.719], ["O", "2i", 0.2383, 0.2396, 0.5421], ["O", "2i", 0.25, 0.2603, 0.9132], ["O", "2i", 0.2609, 0.6835, 0.6943], ["O", "2i", 0.2788, 0.8204, 0.2819]], "relaxed_in": "r²SCAN", "starting_structure": "a calculated one, made by putting other elements into a structure from the Materials Project or the Crystallography Open Database and relaxing it with the learned potential PET-OMat"}, "ground_state": {"method": "r²SCAN", "program": "dft", "energy_above_hull_meV_per_atom": 25, "magnetic_order": "ferromagnetic", "kind_of_order_is_decided_in_this_method": false}, "notes_on_the_results": {"notes": ["The crystal has no gap in r²SCAN, and a separate run found one of 0.98 eV in HSE06.", "Where the gap without exact exchange is narrow or closed, as it is here, HSE06's electronic permittivity can be far off.", "The remaining notes are on the crystal's structure and ground state.", "The crystal's relaxation began in space group C2/m with 12 atoms in the primitive cell, and didn't keep that symmetry.", "The magnetic order is undecided, since the lowest states are too close to rank with confidence.", "The ground state leaves out spin–orbit coupling, which is strong on Rh, and can change or remove the moments, and with them the order and any gap."]}, "run_times": {"this_property": ["HSE06 single point (12 atoms, 75 k-points, spin-polarised): 57 s on 16 vCPUs (AMD EPYC).", "HSE06 DFPT permittivity and Born charges with their ground state (12 atoms, 75 k-points, further k-points of its own for the field's response, spin-polarised): 6.7 min on 32 vCPUs (AMD EPYC).", "Together these used 3.8 vCPU-hours."]}}